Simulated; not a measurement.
{"material": "amorphous Si₉₅Zr₅ oxynitride with 80% N", "family": "silicate glasses and oxynitrides", "design": {"base": "Si", "second": "Zr", "second_percent": 5, "third": null, "third_percent": 0, "fourth": null, "fourth_percent": 0, "nitrogen": 80}, "nominal_atomic_percent": {"N": 47.06, "O": 11.76, "Si": 39.12, "Zr": 2.06}, "method": "One cell of this glass, which learned potentials quenched from the melt and DFT then relaxed. One cell's values scatter about the glass's. Springs kept the hot anions from pairing. So fast a quench leaves more disorder than a real glass has, and the composition may really crystallise or unmix. VASP then calculated the cells in r²SCAN+rVV10 at one k-point, without spin. A cell counts as relaxed if no force is over 0.15 eV/Å. A learned potential proposes how the ions follow a strain or a field, and directions in which it slides are pinned. That can leave one cell's modulus a fifth too high. The moduli are Voigt's averages, an upper bound. Neighbours are counted within 1.32 times the cation's usual distance to its three nearest anions, and their means are over the cations. The mean bond length averages each kind of bond's median. The formation energy is from the elements' crystals and molecules, whose runs had their own cutoff and k-meshes, with no correction. The electrons' responses are plain r²SCAN's. The spectrum is of independent electrons on a finer mesh, with the empty bands raised by HSE06's shift. Tauc's line is fitted where α is 30,000 to 200,000 per cm, and no gap is given where it ends well below the cells' lowest transitions. The index is at 633 nm, from ε∞ in a finite field, with that spectrum's dispersion.", "check_against_measurements": {"summary": "Against measurements on dense films and bulk glasses of oxides and oxynitrides, this method's mean error, and its root-mean-square error in a change, were: density 1% low and 5% (45 cases); Young's modulus 18% low and 21% (29 cases); index 1% high and 3% (34 cases); dielectric constant κ 3% low and 37% (76 cases); Tauc gap 13% low and 23% (31 cases, and 1 with no value). Over amorphous materials of all sorts, they were 1% high and 2% for 50 bond lengths, and 1% high and 13% for 53 coordination numbers. No formation energy or thermal conductivity was compared.", "properties": {"density": {"bar": "met", "least_change_taken_as_resolved": "12%"}, "Young's modulus": {"bar": "missed, with an error in a change of 21% (23% among films), against a bar of 11% and 64% for predicting no change", "least_change_taken_as_resolved": "26%"}, "refractive index": {"bar": "missed, with an error in a change of 4.1% among films, against a bar of 3.5% and 19% for predicting no change", "least_change_taken_as_resolved": "7%"}, "dielectric constant κ": {"bar": "missed, with an error in a change of 37% (45% among films), against a bar of 15% and 90% for predicting no change", "least_change_taken_as_resolved": "45%"}, "Tauc gap": {"bar": "missed, with an error in a change of 23%, against a bar of 9% and 39% for predicting no change", "least_change_taken_as_resolved": "26%"}, "mean bond length": {"bar": "missed, with an error in a change of 2.7% among films, against a bar of 2% and 22% for predicting no change", "least_change_taken_as_resolved": "4%"}, "mean coordination number": {"bar": "missed, with an error in a change of 13% (15% among films), against a bar of 10% and 69% for predicting no change", "least_change_taken_as_resolved": "17%"}}}, "atoms_in_the_cell": {"N": 48, "O": 12, "Si": 40, "Zr": 2}, "density_g_per_cm3": 3.037, "youngs_modulus_gpa": 195.81, "mean_coordination": 4.024, "mean_bond_length_angstrom": 1.744, "formation_energy_ev_per_atom": -1.381, "bulk_modulus_gpa": 139.53, "shear_modulus_gpa": 77.328, "failures": [], "structure_from_the_learned_potential": {"cubic_cell_side_angstrom": 10.589, "positions_angstrom": {"N": [[6.608, 2.232, 2.261], [0.62, 6.869, 9.357], [4.478, 8.839, 1.183], [6.109, 5.712, 4.086], [6.514, 2.247, 7.549], [8.662, 6.55, 3.262], [3.163, 7.685, 9.792], [3.088, 5.27, 8.453], [7.633, 8.138, 7.777], [8.791, 8.907, 5.172], [1.049, 9.389, 10.504], [5.144, 8.942, 8.655], [5.279, 7.761, 6.147], [3.398, 4.286, 2.762], [4.088, 3.071, 8.39], [10.371, 7.473, 1.385], [10.51, 2.807, 4.901], [9.059, 8.969, 9.857], [8.794, 0.996, 6.105], [4.912, 0.797, 9.689], [2.357, 1.472, 0.026], [3.629, 6.844, 4.648], [5.614, 2.048, 4.95], [0.639, 7.833, 4.707], [9.815, 5.1, 0.913], [9.143, 2.995, 2.352], [0.271, 0.132, 4.39], [4.121, 0.839, 1.963], [9.256, 2.965, 7.859], [10.493, 2.803, 10.442], [6.895, 5.067, 1.362], [4.201, 0.733, 6.78], [4.496, 5.909, 0.714], [7.761, 3.151, 10.394], [2.517, 10.154, 8.402], [2.291, 7.043, 1.657], [8.003, 0.762, 8.871], [10.51, 8.685, 7.451], [6.02, 5.132, 9.093], [4.586, 9.82, 4.201], [4.763, 3.131, 0.74], [2.097, 9.413, 2.653], [0.357, 5.123, 3.39], [5.268, 4.698, 6.395], [2.492, 7.646, 7.43], [2.405, 9.407, 5.633], [6.549, 7.561, 10.444], [6.474, 10.204, 6.425]], "O": [[1.293, 3.237, 8.276], [1.429, 1.232, 6.509], [2.354, 4.0, 0.129], [2.603, 1.82, 4.274], [0.325, 0.816, 8.909], [7.859, 3.558, 5.622], [9.218, 6.674, 6.062], [1.108, 2.749, 2.296], [8.735, 6.378, 9.583], [6.818, 10.024, 0.305], [8.798, 0.733, 1.001], [8.294, 0.474, 3.53]], "Si": [[9.182, 2.687, 6.08], [1.266, 8.217, 6.413], [10.011, 6.049, 2.312], [0.05, 8.602, 9.237], [9.214, 3.537, 0.696], [1.625, 0.2, 9.711], [1.158, 1.569, 4.925], [1.316, 9.408, 4.162], [4.858, 1.572, 8.219], [2.624, 0.204, 6.828], [9.431, 7.388, 4.602], [9.169, 10.538, 4.781], [8.264, 10.454, 10.324], [1.352, 2.671, 0.715], [3.67, 7.367, 0.767], [3.463, 8.719, 8.521], [4.14, 1.479, 0.385], [2.237, 6.661, 8.805], [7.812, 2.512, 8.814], [7.899, 7.743, 9.435], [8.981, 8.171, 6.753], [2.655, 3.736, 8.93], [7.539, 0.667, 7.212], [4.025, 8.425, 5.14], [6.115, 8.714, 7.262], [10.587, 2.414, 8.785], [7.149, 5.796, 2.903], [5.622, 9.065, 10.419], [6.061, 5.907, 10.553], [6.491, 3.353, 1.025], [8.141, 1.545, 2.332], [1.248, 8.413, 1.371], [4.782, 4.699, 8.104], [10.08, 6.42, 10.517], [10.522, 3.464, 3.278], [5.148, 6.143, 5.35], [6.267, 3.265, 6.0], [3.769, 4.456, 1.13], [5.255, 0.43, 5.432], [3.864, 9.868, 2.5]], "Zr": [[2.335, 5.905, 3.369], [4.442, 2.446, 3.212]]}}, "structure_relaxed_by_dft": {"cubic_cell_side_angstrom": 10.586, "positions_angstrom": {"N": [[6.601, 2.229, 2.254], [0.619, 6.858, 9.354], [4.468, 8.859, 1.171], [6.096, 5.683, 4.088], [6.511, 2.243, 7.547], [8.654, 6.554, 3.266], [3.16, 7.677, 9.788], [3.098, 5.254, 8.467], [7.635, 8.152, 7.782], [8.789, 8.906, 5.175], [1.051, 9.384, 10.504], [5.137, 8.937, 8.632], [5.288, 7.765, 6.129], [3.399, 4.29, 2.756], [4.096, 3.054, 8.399], [10.385, 7.462, 1.391], [10.508, 2.809, 4.902], [9.067, 8.965, 9.865], [8.797, 1.003, 6.104], [4.92, 0.765, 9.695], [2.355, 1.472, 0.011], [3.629, 6.835, 4.659], [5.604, 2.058, 4.948], [0.639, 7.835, 4.698], [9.805, 5.097, 0.916], [9.134, 2.998, 2.356], [0.266, 0.131, 4.391], [4.108, 0.85, 1.96], [9.251, 2.973, 7.858], [10.491, 2.808, 10.436], [6.88, 5.072, 1.367], [4.208, 0.717, 6.785], [4.495, 5.912, 0.705], [7.756, 3.15, 10.393], [2.502, 10.143, 8.393], [2.308, 7.056, 1.686], [7.997, 0.766, 8.871], [10.51, 8.674, 7.449], [6.03, 5.102, 9.105], [4.579, 9.826, 4.198], [4.754, 3.13, 0.727], [2.1, 9.427, 2.655], [0.353, 5.124, 3.392], [5.269, 4.698, 6.403], [2.478, 7.632, 7.427], [2.409, 9.4, 5.63], [6.53, 7.576, 10.43], [6.482, 10.204, 6.412]], "O": [[1.302, 3.225, 8.27], [1.431, 1.23, 6.506], [2.349, 3.998, 0.13], [2.609, 1.809, 4.274], [0.313, 0.813, 8.907], [7.855, 3.555, 5.62], [9.225, 6.668, 6.063], [1.105, 2.745, 2.295], [8.726, 6.382, 9.589], [6.831, 10.024, 0.303], [8.807, 0.744, 1.0], [8.286, 0.468, 3.524]], "Si": [[9.183, 2.693, 6.083], [1.263, 8.213, 6.407], [10.002, 6.047, 2.315], [0.056, 8.599, 9.229], [9.21, 3.534, 0.696], [1.619, 0.196, 9.703], [1.155, 1.567, 4.921], [1.316, 9.411, 4.159], [4.864, 1.554, 8.22], [2.625, 0.202, 6.823], [9.428, 7.39, 4.6], [9.159, 10.539, 4.782], [8.278, 10.454, 10.32], [1.347, 2.661, 0.713], [3.675, 7.372, 0.766], [3.458, 8.708, 8.51], [4.135, 1.475, 0.38], [2.236, 6.647, 8.805], [7.805, 2.519, 8.813], [7.892, 7.75, 9.442], [8.979, 8.169, 6.757], [2.661, 3.721, 8.929], [7.542, 0.663, 7.209], [4.023, 8.425, 5.129], [6.118, 8.719, 7.25], [10.582, 2.415, 8.781], [7.143, 5.788, 2.909], [5.605, 9.106, 10.398], [6.063, 5.917, 10.549], [6.482, 3.356, 1.022], [8.135, 1.545, 2.33], [1.253, 8.418, 1.377], [4.789, 4.687, 8.112], [10.075, 6.413, 10.517], [10.514, 3.465, 3.277], [5.147, 6.142, 5.357], [6.262, 3.266, 5.997], [3.769, 4.462, 1.122], [5.261, 0.436, 5.426], [3.863, 9.877, 2.497]], "Zr": [[2.333, 5.897, 3.374], [4.444, 2.451, 3.211]]}}, "run_times": ["melt and quench on the learned potential PET-MAD-S 1.6 (with VASP's single points, to correct its pressure), 6 runs (102 atoms): 6,401 to 6,645 s each on 4 vCPUs (AMD EPYC).", "r²SCAN+rVV10 relaxation in VASP, 6 runs (102 atoms): 211 to 391 s each on 16 vCPUs (AMD EPYC, Intel Xeon).", "r²SCAN response to a field in VASP, 4 runs (102 atoms): 1,022 to 1,393 s each on 16 vCPUs (AMD EPYC).", "r²SCAN+rVV10 force constants in VASP, 4 runs (102 atoms): 564 to 772 s each on 16 vCPUs (AMD EPYC).", "r²SCAN+rVV10 elastic constants in VASP, 6 runs (102 atoms): 580 to 1,043 s each on 16 vCPUs (AMD EPYC).", "HSE06 levels in VASP, 4 runs (102 atoms): 99 to 181 s each on 16 vCPUs (AMD EPYC).", "r²SCAN optical spectrum in VASP, 4 runs (102 atoms): 572 to 1,270 s each on 16 vCPUs (AMD EPYC)."]}